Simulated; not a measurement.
{"formula": "HgCd2Se2S", "space_group": "Cmc2_1", "property": "band gap under pressure", "method": {"name": "r²SCAN+rVV10, from cells of slightly less and more volume with the shape and atoms relaxed, at 0 K", "program": "dft", "known_error": "In our tests of r²SCAN on nine mostly stiff crystals without moments, the gap's dE/d ln V was on average 1.0 eV from the measured one and its dE/dP 7 meV per GPa, though a soft crystal's error per GPa can be many times that."}, "notes": ["The slopes leave out spin–orbit coupling, which can change them.", "The remaining notes are on the crystal's structure and ground state.", "Without spin–orbit coupling, a narrow gap in r²SCAN+rVV10 of a compound of Sb, Te, Hg or Tl can be too wide as well as too narrow."], "values": {"gap_slope_with_pressure_meV_per_GPa": 35.1, "gap_slope_with_log_volume_eV": -1.97, "least_direct_gap_slope_with_log_volume_eV": -1.97, "hydrostatic_bulk_modulus_GPa": 56.3}, "structure": {"cell": {"a": 12.792, "b": 7.381, "c": 6.971}, "sites": [["Hg", "4a", 0, 0.1589, 0], ["Cd", "8b", 0.162, 0.328, 0.4823], ["Se", "8b", 0.166, 0.3331, 0.8616], ["S", "4a", 0, 0.1644, 0.3664]], "relaxed_in": "r²SCAN+rVV10", "starting_structure": "a calculated one from the Alexandria database"}, "ground_state": {"method": "r²SCAN+rVV10", "program": "dft", "energy_above_hull_meV_per_atom": 29, "band_gap_eV": 0.66, "band_gap_with_spin_orbit_eV": 0.59, "magnetic_order": "none"}, "notes_on_the_results": {"notes": ["With 2% less and more volume (steps of 0.02 in ln V), and the shape and atoms relaxed, the pressure changes by +1.18 and −1.07 GPa, which is a bulk modulus of 56.3 GPa. Each 1% of volume changes a by 0.35%, b by 0.35% and c by 0.30%.", "The r²SCAN+rVV10 gap changes by +39 meV when squeezed and by −39 meV when stretched, so dE/d ln V is −1.97 eV and dE/dP is 35.1 meV per GPa.", "The gap stays direct, so the least direct gap has nearly the same slope."]}, "run_times": {"this_property": ["r²SCAN+rVV10 relaxation in a fixed cell, 6 runs (12 atoms, 120 k-points): from 17 s (1 step) to 39 s (5 steps) on 16 vCPUs (AMD EPYC), summing to 2.6 min.", "r²SCAN+rVV10 single point with band energies, 3 runs (12 atoms, 72 k-points, bands at 39 k-points): 12 to 18 s each on 16 vCPUs (AMD EPYC), summing to 42 s.", "Together these used 53 vCPU-minutes."]}}